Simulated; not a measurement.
{"formula": "ZnFeSnF6", "space_group": "C2", "property": "dielectric response", "method": {"name": "r²SCAN+U (U = 2.5 eV on Fe) finite displacements for the vibrations and the Born charges, by forces and Berry phases, and HSE06 perturbation theory for the electronic permittivity, at 0 K, in its magnetic order", "program": "dft", "known_error": "In our tests of this method on magnetic insulators in which HSE06 gave a value, most of them with a U, the electronic permittivity was typically 5% from the measured one (12 crystals, whose mean errors reached 10%), and the static one typically 7% (15, many measured at room temperature, whose mean errors reached 21%)."}, "notes": ["Perturbation theory here doesn't take r²SCAN with spin, so the electronic permittivity is HSE06's, on the same structure.", "The indices and the reflectance, at normal incidence, hold well below the gap and above the vibrations, and the polarisability is by Clausius and Mossotti's relation. A single permittivity is a mean over directions, and the single index and the reflectance follow from the mean electronic permittivity. The principal indices are listed lowest first, and the birefringence is their spread.", "Tensors have x along a and y in the plane of a and b, and a Born tensor is that of the atom at its site's listed position, with a row for each direction of the field. An element's sites are numbered in the structure's order.", "The listed frequencies are harmonic, at Γ and transverse, with each degenerate set given once. Stability away from Γ wasn't calculated.", "The static permittivity is for a cell that keeps its shape, so it leaves out any part from a piezoelectric strain.", "The values leave out spin–orbit coupling.", "The remaining notes are on the crystal's structure and ground state.", "In our tests on five chlorides and bromides, the gap in r²SCAN with a U was up to 1.5 eV too narrow. We have tested no fluoride, whose gap may be several eV too narrow.", "r²SCAN+U can choose the wrong magnetic order, or give one to a crystal that really has none."], "caution": "The crystal's structure or ground state is in some doubt; see the notes after the results.", "structure": {"cell": {"a": 5.347, "b": 9.553, "c": 5.071, "beta": 90.33}, "sites": [["Zn", "2a", 0, 0, 0], ["Fe", "2a", 0, 0.6714, 0], ["Sn", "2b", 0, 0.3464, 0.5], ["F", "4c", 0.1396, 0.8428, 0.7823], ["F", "4c", 0.1766, 0.5092, 0.7669], ["F", "4c", 0.1854, 0.1474, 0.7973]], "relaxed_in": "r²SCAN+U (U = 2.5 eV on Fe)", "starting_structure": "a calculated one from the Alexandria database"}, "values": {"static_permittivity": 16.5, "electronic_permittivity": 2.67, "ionic_permittivity": 13.8, "refractive_index": 1.64, "principal_refractive_indices": [1.627, 1.636, 1.643], "birefringence": 0.016, "reflectance_below_the_gap": 0.058, "electronic_polarisability_Å3_per_formula_unit": 11.1, "static_permittivity_tensor": [[20.5, 0, -2.7], [0, 13.3, 0], [-2.7, 0, 15.6]], "electronic_permittivity_tensor": [[2.68, 0, -0.01], [0, 2.65, 0], [-0.01, 0, 2.69]], "born_charges_e": [{"site": "Zn", "mean": 2.39, "tensor": [[2.51, 0, -0.04], [0, 2.4, 0], [0.07, 0, 2.27]]}, {"site": "Fe", "mean": 2.34, "tensor": [[2.49, 0, 0.23], [0, 2.36, 0], [0.13, 0, 2.17]]}, {"site": "Sn", "mean": 3.15, "tensor": [[3.08, 0, -0.08], [0, 3.0, 0], [-0.11, 0, 3.37]]}, {"site": "F1", "mean": -1.32, "tensor": [[-1.6, 0.01, 0.8], [-0.03, -1.05, 0.04], [0.78, 0.01, -1.32]]}, {"site": "F2", "mean": -1.33, "tensor": [[-1.16, -0.28, -0.49], [-0.29, -1.45, -0.79], [-0.48, -0.82, -1.37]]}, {"site": "F3", "mean": -1.29, "tensor": [[-1.29, 0.1, -0.37], [0.08, -1.38, 0.53], [-0.35, 0.52, -1.21]]}], "infrared_active_frequencies_cm-1": [68, 87, 102, 108, 126, 128, 134, 153, 162, 172, 185, 196, 225, 232, 253, 257, 274, 288, 316, 359, 377, 416, 425, 432], "permittivity_that_each_adds": [0.4, 4.23, 1.7, 0.52, 0.22, 0.28, 2.26, 0.14, 0.02, 0.91, 0.8, 0.15, 0.02, 0.0, 0.02, 0.21, 0.88, 0.35, 0.39, 0.13, 0.03, 0.0, 0.13, 0.02], "other_optical_frequencies_cm-1": [], "highest_polar_longitudinal_frequency_cm-1": 499}, "ground_state": {"method": "r²SCAN+U", "program": "dft", "energy_above_hull_meV_per_atom": 60, "magnetic_order": "ferromagnetic", "kind_of_order_is_decided_in_this_method": false}, "notes_on_the_results": {"notes": ["Of the 13.8 that the ions add to the mean permittivity, 4.23 comes from the vibration at 87 cm⁻¹ (kinetic energy 48% Sn and 41% F), 2.26 from that at 134 cm⁻¹ (49% F, 32% Sn and 13% Zn) and 1.70 from that at 102 cm⁻¹ (48% Sn and 43% F). The lowest vibration that adds 0.1 or more is at 68 cm⁻¹ (79% F and 19% Sn), and adds 0.40. The polar vibrations' mean frequency, weighted by what each adds and taken over inverse squares, is 112 cm⁻¹.", "The lowest optical vibration's kinetic energy is 79% F and 19% Sn, and the highest one's 99% F.", "For comparison, the crystal was relaxed again and calculated wholly in PBEsol, with a U of 3.5 eV on Fe. Its volume there is 0.7% smaller. Its gap on the k-mesh is then 2.72 eV. That gives a mean electronic permittivity of 3.05 and a static one of 15.9, with the lowest vibration at 83 cm⁻¹. That relaxation, and any run in PBEsol with phonons or Berry phases, count in this record's times, but not in its values.", "The remaining notes are on the crystal's structure and ground state.", "The magnetic order is undecided, since the lowest states are too close to rank with confidence.", "The gap depends on the order: in r²SCAN+U and on the same k-points, another state, with opposed spins and no net moment, has a gap that is 0.09 eV wider."]}, "run_times": {"this_property": ["r²SCAN+U finite-difference Γ-point phonons with their ground state (9 atoms, 120 k-points, spin-polarised): 4.6 min on 16 vCPUs (AMD EPYC).", "r²SCAN+U single point with Berry-phase polarisation (9 atoms, 6×6×6 k-mesh, spin-polarised): 75 s on 4 vCPUs (Intel Xeon).", "r²SCAN+U single point with Berry-phase polarisation, 27 runs (9 atoms, 6×6×6 k-mesh, spin-polarised): 17 to 40 s each on 16 vCPUs, summing to 12 min.", "HSE06 single point (9 atoms, 32 k-points, spin-polarised): 2.3 min on 16 vCPUs (AMD EPYC).", "HSE06 DFPT permittivity and Born charges with their ground state (9 atoms, 32 k-points, further k-points of its own for the field's response, spin-polarised): 3.4 min on 16 vCPUs (Intel Xeon).", "PBEsol+U single point, 4 runs (9 atoms, spin-polarised): from 7 s (45 k-points, light settings) to 22 s (72 k-points) on 4 vCPUs (AMD EPYC), summing to 47 s.", "PBEsol+U search for the lowest filling of the orbitals, 2 runs (9 atoms, 3×3×3 k-mesh, spin-polarised, light settings): 7 to 17 s each on 4 vCPUs (AMD EPYC).", "PBEsol+U relaxation (9 atoms, 72 k-points, spin-polarised, 8 steps): 32 s on 4 vCPUs (AMD EPYC).", "PBEsol+U relaxation (9 atoms, 300 k-points, spin-polarised, 2 steps): 16 s on 16 vCPUs (AMD EPYC).", "PBEsol+U single point with band energies (9 atoms, 300 k-points, bands at 152 k-points, spin-polarised): 17 s on 16 vCPUs (AMD EPYC).", "PBEsol+U single point with band energies (9 atoms, 300 k-points, bands at 21 k-points, spin-polarised): 29 s on 4 vCPUs (AMD EPYC).", "PBEsol+U DFPT Γ-point phonons, permittivity and Born charges with their ground state (9 atoms, 120 k-points, spin-polarised): 6.1 min on 16 vCPUs (Intel Xeon).", "Together these used 8.0 vCPU-hours."]}}